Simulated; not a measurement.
{"material": "amorphous Ga₂₈Sb₁₂Se₆₀", "family": "infrared chalcogenide glasses", "design": {"base": "Se", "second": "Sb", "second_percent": 12, "third": "Ga", "third_percent": 28, "fourth": null, "fourth_percent": 0}, "nominal_atomic_percent": {"Ga": 28.0, "Sb": 12.0, "Se": 60.0}, "method": "One cell of this glass, which learned potentials quenched from the melt and DFT then relaxed. One cell's values scatter about the glass's. The melts were cooled under a load, which was chosen to bring six trial glasses near their measured densities. So fast a quench leaves more disorder than a real glass has, and the composition may really crystallise or unmix. VASP then calculated the cells in r²SCAN+rVV10 at one k-point, without spin. A cell counts as relaxed if no force is over 0.15 eV/Å. A learned potential proposes how the ions follow a strain or a field, and directions in which it slides are pinned. That can leave one cell's modulus a fifth too high. The moduli are Voigt's averages, an upper bound. Neighbours are counted within 0.4 Å of the sum of their covalent radii but not across four-membered rings, and their means are over the atoms. The mean bond length averages each kind of bond's median. The formation energy is from the elements' crystals and molecules, whose runs had their own cutoff and k-meshes, with no correction. The electrons' responses are plain r²SCAN's. The spectrum is of independent electrons on a finer mesh, with the empty bands raised by HSE06's shift. Tauc's line is fitted where α is 100,000 to 400,000 per cm. The index is at 1550 nm, from that spectrum alone. The index leaves out the defects' absorption, below the Tauc gap or under 0.25 eV in r²SCAN. A nearly gapless cell's index can be a fifth from the others'.", "check_against_measurements": {"summary": "Against measurements on chalcogenide films and glasses, this method's mean error, and its root-mean-square error in a change, were: density 3% low and 4% (32 cases, and 1 with no value); Young's modulus 14% low and 20% (32 cases); index 7% high and 11% (18 cases); dielectric constant κ 4% high and 24% (8 cases, and 2 with no value); Tauc gap 22% low and 29% (27 cases). Over amorphous materials of all sorts, they were 1% high and 2% for 50 bond lengths, and 1% high and 13% for 53 coordination numbers. Between like materials the Tauc gap did no better than predicting no change. There were too few cases to judge dielectric constant κ. No formation energy or thermal conductivity was compared.", "properties": {"density": {"bar": "met", "least_change_taken_as_resolved": "10%"}, "Young's modulus": {"bar": "missed, with an error in a change of 20%, against a bar of 13% and 44% for predicting no change", "least_change_taken_as_resolved": "22%"}, "refractive index": {"bar": "missed, with an error in a change of 11%, against a bar of 3.5% and 22% for predicting no change", "least_change_taken_as_resolved": "13%"}, "mean bond length": {"bar": "missed, with an error in a change of 2.7% among films, against a bar of 2% and 22% for predicting no change", "least_change_taken_as_resolved": "4%"}, "mean coordination number": {"bar": "missed, with an error in a change of 13% (15% among films), against a bar of 10% and 69% for predicting no change", "least_change_taken_as_resolved": "17%"}}, "failed": {"Tauc gap, between like materials": "an error in a change of 29%, against a bar of 9% and 24% for predicting no change"}}, "atoms_in_the_cell": {"Ga": 28, "Sb": 12, "Se": 60}, "density_g_per_cm3": 4.849, "youngs_modulus_gpa": 32.481, "mean_coordination": 3.0, "mean_bond_length_angstrom": 2.499, "formation_energy_ev_per_atom": -0.471, "bulk_modulus_gpa": 21.227, "shear_modulus_gpa": 13.045, "failures": [], "structure_from_the_learned_potential": {"cubic_cell_side_angstrom": 13.883, "positions_angstrom": {"Ga": [[1.569, 0.549, 12.431], [7.113, 6.636, 12.539], [3.971, 9.414, 3.943], [11.224, 5.976, 3.552], [6.737, 12.963, 8.638], [13.474, 3.723, 12.042], [7.045, 10.129, 10.745], [1.876, 8.899, 1.04], [0.093, 12.429, 9.98], [2.109, 2.33, 4.471], [7.988, 0.604, 6.103], [5.419, 9.854, 0.406], [10.438, 5.646, 0.215], [13.846, 0.106, 1.952], [10.826, 2.56, 5.714], [8.092, 1.532, 9.724], [9.077, 3.323, 12.673], [0.886, 1.977, 8.536], [2.347, 3.569, 0.436], [4.359, 6.525, 1.839], [4.168, 13.065, 5.721], [2.803, 3.517, 10.554], [7.884, 4.426, 7.109], [3.162, 10.615, 11.037], [9.63, 11.027, 4.727], [0.263, 11.131, 13.314], [3.095, 10.335, 6.895], [12.366, 9.794, 10.428]], "Sb": [[13.666, 5.523, 6.646], [13.383, 13.33, 6.377], [12.967, 10.352, 3.818], [2.087, 7.08, 9.668], [6.204, 12.694, 2.749], [4.383, 4.495, 7.473], [10.984, 8.248, 6.927], [5.376, 2.543, 3.335], [7.637, 13.315, 12.592], [8.15, 8.215, 3.165], [10.098, 7.291, 10.833], [11.958, 2.924, 1.454]], "Se": [[0.986, 5.191, 13.274], [3.34, 2.172, 12.571], [6.411, 1.002, 1.389], [13.256, 1.418, 12.41], [7.037, 7.752, 10.424], [4.616, 4.14, 1.279], [9.557, 1.179, 11.668], [12.895, 7.112, 8.465], [3.417, 4.249, 4.776], [11.209, 3.435, 7.932], [12.784, 7.306, 4.877], [8.425, 2.832, 5.27], [10.661, 10.594, 2.627], [3.549, 10.529, 1.817], [7.013, 3.48, 9.074], [12.238, 6.37, 1.473], [6.078, 0.319, 10.624], [1.023, 2.411, 2.221], [8.918, 11.364, 11.602], [9.036, 13.773, 8.185], [11.52, 0.388, 1.661], [4.139, 5.502, 10.331], [5.714, 0.584, 6.933], [10.207, 9.518, 9.316], [8.466, 13.154, 4.111], [0.588, 12.608, 3.814], [5.505, 7.493, 3.718], [11.092, 4.586, 11.923], [5.058, 7.547, 13.617], [1.69, 9.317, 12.426], [3.55, 0.497, 3.742], [7.404, 10.901, 1.281], [5.237, 11.1, 12.21], [0.128, 10.388, 8.813], [11.466, 10.912, 6.336], [12.923, 0.491, 9.006], [6.269, 6.109, 6.709], [3.196, 1.845, 8.885], [11.186, 0.269, 5.304], [6.93, 4.276, 12.44], [9.108, 7.569, 13.507], [0.514, 4.093, 9.768], [1.576, 12.936, 0.424], [3.713, 9.171, 9.09], [2.474, 12.608, 7.285], [12.098, 3.747, 4.03], [2.066, 6.888, 2.203], [1.979, 9.11, 5.192], [5.183, 10.875, 5.476], [8.209, 9.283, 5.512], [12.43, 7.928, 11.858], [12.437, 11.883, 11.831], [8.901, 5.894, 3.976], [13.488, 9.644, 1.181], [2.411, 6.378, 7.156], [0.394, 2.005, 6.112], [9.968, 5.45, 7.695], [2.363, 12.923, 10.637], [9.363, 3.608, 1.187], [6.514, 10.689, 8.494]]}}, "structure_relaxed_by_dft": {"cubic_cell_side_angstrom": 14.08, "positions_angstrom": {"Ga": [[1.596, 0.622, 12.626], [7.23, 6.746, 12.722], [4.072, 9.618, 3.944], [11.213, 6.014, 3.575], [6.834, 13.087, 8.82], [13.684, 3.75, 12.202], [7.181, 10.231, 10.882], [1.983, 9.19, 1.048], [0.166, 12.591, 10.146], [2.139, 2.378, 4.506], [8.135, 0.525, 6.258], [5.625, 9.972, 0.439], [10.633, 5.725, 0.202], [0.014, 0.158, 2.018], [10.975, 2.63, 5.703], [8.093, 1.526, 9.95], [9.189, 3.386, 12.879], [0.937, 1.998, 8.679], [2.43, 3.801, 0.419], [4.35, 6.615, 1.712], [4.187, 13.202, 5.849], [2.844, 3.617, 10.667], [7.877, 4.332, 7.274], [3.255, 10.818, 11.242], [9.831, 11.143, 4.697], [0.296, 11.379, 13.502], [3.171, 10.452, 6.99], [12.582, 9.943, 10.625]], "Sb": [[13.795, 5.622, 6.771], [13.614, 13.546, 6.502], [13.159, 10.547, 3.77], [2.174, 7.217, 9.842], [6.441, 13.056, 2.998], [4.195, 4.557, 7.293], [11.067, 8.387, 7.021], [5.766, 1.814, 3.69], [7.642, 13.387, 12.798], [8.124, 8.253, 3.061], [10.355, 7.368, 11.0], [12.191, 2.996, 1.441]], "Se": [[0.864, 5.272, 13.51], [3.31, 2.301, 12.747], [6.422, 0.976, 1.346], [13.454, 1.429, 12.509], [7.236, 7.846, 10.578], [4.534, 4.293, 1.362], [9.536, 1.188, 11.92], [12.996, 7.298, 8.533], [3.264, 4.41, 4.786], [11.501, 3.8, 7.8], [12.745, 7.326, 5.001], [8.544, 2.783, 5.435], [10.908, 10.934, 2.579], [3.705, 10.753, 1.806], [7.023, 3.48, 9.291], [12.344, 6.515, 1.562], [6.113, 0.245, 10.809], [1.077, 2.416, 2.242], [9.026, 11.605, 11.624], [9.127, 13.983, 8.409], [11.759, 0.477, 1.731], [4.146, 5.625, 10.551], [5.838, 0.454, 7.061], [10.401, 9.635, 9.556], [8.765, 13.374, 4.243], [0.565, 12.763, 3.852], [5.534, 7.628, 3.645], [11.28, 4.608, 12.13], [5.17, 7.711, 13.76], [1.735, 9.553, 12.632], [3.479, 0.408, 3.905], [7.595, 10.839, 1.309], [5.383, 11.204, 12.38], [0.127, 10.546, 8.981], [11.6, 11.023, 6.374], [13.196, 0.445, 9.1], [6.272, 5.919, 6.534], [3.236, 1.854, 9.076], [11.382, 0.316, 5.516], [7.042, 4.379, 12.713], [9.309, 7.65, 13.602], [0.51, 4.127, 9.897], [1.594, 13.184, 0.426], [3.784, 9.343, 9.285], [2.526, 12.705, 7.449], [12.232, 3.818, 4.01], [2.086, 7.148, 2.149], [2.091, 9.261, 5.223], [5.251, 11.019, 5.576], [8.359, 9.4, 5.376], [12.668, 8.059, 12.046], [12.662, 12.074, 11.989], [8.906, 5.902, 4.003], [13.744, 9.859, 1.172], [2.43, 6.582, 7.314], [0.433, 1.996, 6.232], [9.911, 5.542, 7.843], [2.417, 13.121, 10.847], [9.569, 3.677, 1.189], [6.631, 10.8, 8.629]]}}, "run_times": ["melt and quench on a learned NEP in LAMMPS, and an anneal on PET-MAD-S 1.6, 6 runs (100 atoms): 1,155 to 1,335 s each on 4 vCPUs (AMD EPYC).", "r²SCAN+rVV10 relaxation in VASP, 6 runs (100 atoms): 432 to 962 s each on 16 vCPUs (AMD EPYC, Intel Xeon).", "r²SCAN response to a field in VASP, with no result, 2 runs: 63 to 110 s each on 16 vCPUs (AMD EPYC, Intel Xeon).", "r²SCAN+rVV10 elastic constants in VASP, 6 runs (100 atoms): 596 to 1,116 s each on 16 vCPUs (AMD EPYC, Intel Xeon).", "HSE06 levels in VASP, 4 runs (100 atoms): 125 to 223 s each on 16 vCPUs (AMD EPYC, Intel Xeon).", "r²SCAN optical spectrum in VASP, 4 runs (100 atoms): 480 to 650 s each on 16 vCPUs (AMD EPYC, Intel Xeon).", "r²SCAN response to a field in VASP, 2 runs (100 atoms): 926 to 1,250 s each on 16 vCPUs (AMD EPYC, Intel Xeon).", "r²SCAN+rVV10 force constants in VASP, 2 runs (100 atoms): 603 to 1,141 s each on 16 vCPUs (AMD EPYC, Intel Xeon)."]}